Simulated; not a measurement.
{"material": "amorphous Al₆₉Hf₃₁ oxynitride with 20% N", "family": "amorphous high-κ oxides", "design": {"base": "Al", "second": "Hf", "second_percent": 31, "third": null, "third_percent": 0, "fourth": null, "fourth_percent": 0, "nitrogen": 20}, "nominal_atomic_percent": {"Al": 27.55, "Hf": 12.38, "N": 12.01, "O": 48.06}, "method": "One cell of this glass, which learned potentials quenched from the melt and DFT then relaxed. One cell's values scatter about the glass's. Springs kept the hot anions from pairing. So fast a quench leaves more disorder than a real glass has, and the composition may really crystallise or unmix. VASP then calculated the cells in r²SCAN+rVV10 at one k-point, without spin. A cell counts as relaxed if no force is over 0.15 eV/Å. A learned potential proposes how the ions follow a strain or a field, and directions in which it slides are pinned. That can leave one cell's modulus a fifth too high. The moduli are Voigt's averages, an upper bound. Neighbours are counted within 1.32 times the cation's usual distance to its three nearest anions, and their means are over the cations. The mean bond length averages each kind of bond's median. The formation energy is from the elements' crystals and molecules, whose runs had their own cutoff and k-meshes, with no correction. The electrons' responses are plain r²SCAN's. The spectrum is of independent electrons on a finer mesh, with the empty bands raised by HSE06's shift. Tauc's line is fitted where α is 30,000 to 200,000 per cm, and no gap is given where it ends well below the cells' lowest transitions. The index is at 633 nm, from ε∞ in a finite field, with that spectrum's dispersion.", "check_against_measurements": {"summary": "Against measurements on dense films and bulk glasses of oxides and oxynitrides, this method's mean error, and its root-mean-square error in a change, were: density 1% low and 5% (45 cases); Young's modulus 18% low and 21% (29 cases); index 1% high and 3% (34 cases); dielectric constant κ 3% low and 37% (76 cases); Tauc gap 13% low and 23% (31 cases, and 1 with no value). Over amorphous materials of all sorts, they were 1% high and 2% for 50 bond lengths, and 1% high and 13% for 53 coordination numbers. No formation energy or thermal conductivity was compared.", "properties": {"density": {"bar": "met", "least_change_taken_as_resolved": "12%"}, "Young's modulus": {"bar": "missed, with an error in a change of 21% (23% among films), against a bar of 11% and 64% for predicting no change", "least_change_taken_as_resolved": "26%"}, "refractive index": {"bar": "missed, with an error in a change of 4.1% among films, against a bar of 3.5% and 19% for predicting no change", "least_change_taken_as_resolved": "7%"}, "dielectric constant κ": {"bar": "missed, with an error in a change of 37% (45% among films), against a bar of 15% and 90% for predicting no change", "least_change_taken_as_resolved": "57%"}, "Tauc gap": {"bar": "missed, with an error in a change of 23%, against a bar of 9% and 39% for predicting no change", "least_change_taken_as_resolved": "26%"}, "mean bond length": {"bar": "missed, with an error in a change of 2.7% among films, against a bar of 2% and 22% for predicting no change", "least_change_taken_as_resolved": "4%"}, "mean coordination number": {"bar": "missed, with an error in a change of 13% (15% among films), against a bar of 10% and 69% for predicting no change", "least_change_taken_as_resolved": "17%"}}}, "atoms_in_the_cell": {"Al": 28, "Hf": 12, "N": 12, "O": 48}, "density_g_per_cm3": 5.381, "youngs_modulus_gpa": 135.846, "mean_coordination": 4.85, "mean_bond_length_angstrom": 1.92, "formation_energy_ev_per_atom": -2.919, "bulk_modulus_gpa": 103.975, "shear_modulus_gpa": 52.972, "failures": [], "structure_from_the_learned_potential": {"cubic_cell_side_angstrom": 10.593, "positions_angstrom": {"Al": [[3.826, 7.487, 0.777], [6.087, 1.748, 0.348], [8.66, 6.626, 9.382], [6.486, 8.865, 9.786], [2.294, 9.649, 0.778], [6.826, 3.452, 3.301], [0.904, 7.197, 9.465], [0.791, 0.809, 5.266], [4.658, 3.522, 4.695], [7.683, 10.046, 1.993], [3.547, 0.196, 5.939], [2.659, 1.672, 3.014], [2.895, 7.632, 7.293], [0.78, 6.423, 1.542], [3.095, 4.562, 2.215], [6.534, 0.705, 4.953], [8.464, 5.364, 4.629], [4.724, 3.032, 7.99], [6.192, 6.482, 4.911], [9.292, 9.436, 10.355], [1.232, 10.223, 8.471], [5.392, 6.308, 8.787], [4.669, 10.089, 1.535], [0.155, 9.256, 2.957], [2.835, 5.134, 9.72], [5.294, 8.869, 6.725], [4.197, 0.196, 8.771], [10.144, 3.585, 6.128]], "Hf": [[7.851, 3.894, 0.328], [10.352, 3.838, 2.686], [2.217, 2.791, 6.977], [8.289, 7.061, 1.854], [10.571, 1.292, 0.697], [7.437, 4.028, 7.548], [7.272, 0.665, 8.037], [3.024, 2.046, 10.49], [3.022, 7.482, 3.66], [0.316, 6.82, 6.519], [0.007, 4.12, 9.505], [8.212, 8.819, 4.843]], "N": [[2.607, 10.55, 9.686], [3.836, 3.596, 6.25], [3.479, 0.937, 1.571], [9.686, 3.24, 0.833], [8.574, 3.77, 3.715], [7.724, 6.874, 3.881], [3.508, 8.877, 2.23], [5.718, 9.913, 8.262], [9.73, 7.651, 0.021], [1.094, 5.501, 10.46], [4.825, 1.784, 9.626], [8.562, 4.732, 9.174]], "O": [[4.883, 8.851, 0.102], [8.824, 2.797, 6.883], [2.524, 0.809, 4.618], [2.23, 6.296, 8.314], [10.045, 5.259, 5.474], [7.242, 10.333, 3.673], [2.091, 7.219, 5.669], [9.032, 8.869, 2.792], [6.929, 7.188, 9.138], [1.009, 7.705, 2.867], [5.975, 2.258, 4.349], [9.808, 5.759, 2.116], [1.167, 0.669, 6.988], [8.003, 9.739, 9.222], [0.819, 10.161, 1.593], [3.038, 3.567, 8.737], [5.64, 4.586, 8.457], [1.468, 5.04, 2.684], [6.266, 2.344, 7.297], [10.49, 10.52, 9.612], [7.316, 8.638, 0.907], [3.486, 3.248, 3.357], [0.615, 3.985, 7.52], [9.726, 8.135, 5.863], [1.23, 8.476, 8.065], [6.669, 8.092, 5.903], [4.224, 6.246, 10.112], [7.746, 0.122, 6.166], [8.914, 0.204, 0.995], [3.244, 3.954, 0.61], [10.105, 6.54, 8.312], [3.657, 1.268, 7.371], [1.004, 2.353, 9.878], [5.755, 4.755, 4.003], [2.059, 7.9, 0.234], [7.455, 2.125, 9.812], [6.464, 2.996, 1.593], [10.522, 10.266, 4.356], [3.428, 9.27, 6.779], [4.664, 7.299, 7.537], [3.644, 6.244, 2.148], [6.213, 0.299, 1.323], [7.248, 5.678, 0.928], [7.29, 5.35, 6.052], [5.149, 10.377, 5.454], [0.683, 2.6, 5.244], [1.007, 2.137, 2.385], [4.616, 7.171, 4.677]]}}, "structure_relaxed_by_dft": {"cubic_cell_side_angstrom": 10.576, "positions_angstrom": {"Al": [[3.835, 7.472, 0.8], [6.072, 1.743, 0.334], [8.631, 6.629, 9.353], [6.463, 8.861, 9.767], [2.301, 9.654, 0.803], [6.783, 3.464, 3.266], [0.891, 7.186, 9.464], [0.77, 0.778, 5.277], [4.652, 3.505, 4.696], [7.676, 10.036, 1.998], [3.549, 0.186, 5.911], [2.636, 1.674, 3.003], [2.883, 7.613, 7.276], [0.83, 6.465, 1.531], [3.119, 4.56, 2.226], [6.543, 0.704, 4.943], [8.453, 5.36, 4.593], [4.699, 3.011, 7.978], [6.202, 6.505, 4.915], [9.264, 9.439, 10.353], [1.212, 10.197, 8.472], [5.378, 6.297, 8.781], [4.67, 10.07, 1.564], [0.156, 9.251, 2.954], [2.827, 5.121, 9.709], [5.287, 8.832, 6.685], [4.175, 0.183, 8.753], [10.122, 3.555, 6.104]], "Hf": [[7.827, 3.898, 0.344], [10.35, 3.886, 2.641], [2.192, 2.768, 6.98], [8.277, 7.059, 1.852], [10.549, 1.317, 0.667], [7.404, 4.015, 7.534], [7.248, 0.665, 8.032], [3.007, 2.046, 10.469], [3.031, 7.463, 3.671], [0.357, 6.684, 6.531], [10.565, 4.162, 9.451], [8.269, 8.813, 4.861]], "N": [[2.59, 10.515, 9.68], [3.811, 3.565, 6.244], [3.448, 0.91, 1.566], [9.691, 3.268, 0.789], [8.541, 3.792, 3.617], [7.726, 6.884, 3.873], [3.505, 8.862, 2.253], [5.695, 9.885, 8.243], [9.722, 7.655, 10.562], [1.095, 5.485, 10.46], [4.812, 1.783, 9.592], [8.506, 4.738, 9.169]], "O": [[4.876, 8.836, 0.128], [8.819, 2.786, 6.906], [2.496, 0.777, 4.598], [2.216, 6.274, 8.293], [10.04, 5.2, 5.401], [7.249, 10.309, 3.674], [2.097, 7.164, 5.66], [9.027, 8.852, 2.779], [6.905, 7.187, 9.125], [1.023, 7.715, 2.887], [5.978, 2.258, 4.339], [9.83, 5.803, 2.09], [1.144, 0.657, 6.994], [7.974, 9.75, 9.225], [0.812, 10.166, 1.601], [3.028, 3.568, 8.725], [5.617, 4.576, 8.432], [1.505, 5.072, 2.695], [6.238, 2.327, 7.273], [10.454, 10.523, 9.596], [7.319, 8.64, 0.9], [3.48, 3.232, 3.357], [0.618, 4.033, 7.455], [9.736, 8.005, 5.875], [1.224, 8.448, 8.08], [6.713, 8.079, 5.925], [4.204, 6.241, 10.1], [7.757, 0.126, 6.161], [8.903, 0.234, 1.016], [3.236, 3.944, 0.62], [10.104, 6.445, 8.326], [3.634, 1.243, 7.356], [1.0, 2.371, 9.798], [5.73, 4.763, 4.012], [2.041, 7.867, 0.291], [7.441, 2.125, 9.784], [6.399, 3.002, 1.569], [10.455, 10.213, 4.389], [3.409, 9.238, 6.731], [4.65, 7.283, 7.529], [3.697, 6.231, 2.166], [6.206, 0.302, 1.316], [7.217, 5.684, 0.941], [7.3, 5.33, 6.036], [5.158, 10.359, 5.442], [0.685, 2.565, 5.246], [1.011, 2.169, 2.35], [4.642, 7.238, 4.703]]}}, "run_times": ["melt and quench on the learned potential PET-MAD-S 1.6 (with VASP's single points, to correct its pressure), 6 runs (98 to 103 atoms): 4,759 to 5,747 s each on 4 vCPUs (AMD EPYC).", "r²SCAN+rVV10 relaxation in VASP, 6 runs (98 to 103 atoms): 268 to 468 s each on 16 vCPUs (AMD EPYC, Intel Xeon).", "r²SCAN response to a field in VASP, 4 runs (98 to 103 atoms): 546 to 1,296 s each on 16 vCPUs (AMD EPYC, Intel Xeon).", "r²SCAN+rVV10 force constants in VASP, 4 runs (98 to 103 atoms): 387 to 667 s each on 16 vCPUs (AMD EPYC, Intel Xeon).", "r²SCAN+rVV10 elastic constants in VASP, 6 runs (98 to 103 atoms): 617 to 2,354 s each on 16 vCPUs (AMD EPYC, Intel Xeon).", "HSE06 levels in VASP, 4 runs (98 to 103 atoms): 133 to 279 s each on 16 vCPUs (AMD EPYC, Intel Xeon).", "r²SCAN optical spectrum in VASP, 4 runs (98 to 103 atoms): 444 to 706 s each on 16 vCPUs (AMD EPYC, Intel Xeon)."]}